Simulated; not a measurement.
{"formula": "CaEuAu2Ge2", "space_group": "Imm2", "property": "relaxed structure and formation energy", "method": {"name": "r²SCAN", "program": "our DFT code", "known_error": "On alloys and other crystals with few anions or none in our tests, it missed measured formation enthalpies by 0.05 eV per atom and volumes by 1.5% on average. Its competing phases and elements may have used any of our builds. Put on one zero, their energies agreed within 0.13 meV per atom in nine of ten, but about one magnetic run in fifty ended in another state."}, "notes": ["A learned potential took the relaxation's first steps, and DFT finished it. No distortion of lower symmetry was looked for, except any that an order of spins or orbitals brings, so the crystal may be unstable against one.", "The values with spin–orbit coupling rest on a further run, with no atom moved and the spins started along c. All the others leave it out. In our tests on six compounds, our DFT code and VASP differed by 0.01 eV per atom on average in the coupling's effect on the formation energy.", "The hull is built from a list of measured and predicted phases of these elements, in the same method. Most of those were relaxed by a learned potential and then loosely by DFT, which in a few left the potential's cell as it was.", "In our tests the cohesive energies of 22 transition metals missed by 0.4 eV per atom on average, and a compound carries its elements' errors in proportion.", "The states at the Fermi level are averaged over about 0.1 eV.", "Our list of phases has no other structure of this formula, so none was compared.", "r²SCAN puts Eu's filled 4f levels too high, which narrows the gap of a compound of divalent Eu or closes it, and its volume can be 5% too small.", "r²SCAN can choose the wrong magnetic order in a metal."], "structure": {"cell": {"a": 4.556, "b": 7.245, "c": 7.874}, "sites": [["Ca", "2a", 0, 0, 0], ["Eu", "2b", 0, 0.5, 0.0671], ["Au", "4d", 0, 0.2243, 0.3688], ["Ge", "4d", 0, 0.311, 0.6986]], "relaxed_in": "r²SCAN", "before_relaxation": {"source": "a calculated one, made by putting other elements into a structure from the Materials Project or the Crystallography Open Database and relaxing it with the learned potential PET-OMat", "space_group": "Imm2", "cell": {"a": 4.614, "b": 7.276, "c": 7.922}, "sites": [["Ca", "2a", 0, 0, 0], ["Eu", "2b", 0, 0.5, 0.0643], ["Au", "4d", 0, 0.2241, 0.3682], ["Ge", "4d", 0, 0.3099, 0.6979]]}}, "values": {"formation_energy_eV_per_atom": -0.792, "energy_above_hull_meV_per_atom": 7, "cohesive_energy_eV_per_atom": 3.94, "band_gap_eV": 0.0, "states_at_fermi_level_per_eV_per_atom": 0.35, "unenhanced_sommerfeld_coefficient_mJ_per_K2_per_mol_of_atoms": 0.84, "density_g_per_cm3": 9.34, "volume_Å3_per_atom": 21.66, "magnetic_order": "ferromagnetic", "kind_of_order_is_decided_in_this_method": true, "net_moment_μB_per_formula_unit": 7.15, "formation_energy_with_spin_orbit_eV_per_atom": -0.809, "band_gap_with_spin_orbit_eV": 0.0, "states_at_fermi_level_with_spin_orbit_per_eV_per_atom": 0.42, "dimensions_of_bonding": 3, "is_polar": true, "nearest_neighbours_Å": {"Au–Ge": 2.66, "Ca–Ge": 3.08, "Eu–Au": 3.1}, "neighbours": {"Ca": "6 Ge (4 at 3.08 and 2 at 3.27 Å), 6 Au (4 at 3.20 and 2 at 3.33 Å) and 2 Eu at 3.66 Å", "Eu": "6 Au (2 at 3.10 and 4 at 3.20 Å), 6 Ge (2 at 3.21 and 4 at 3.37 Å) and 2 Ca at 3.66 Å", "Au": "3 Ge (2 at 2.66 and 1 at 2.67 Å), 3 Eu (1 at 3.10 and 2 at 3.20 Å), 3 Ca (2 at 3.20 and 1 at 3.33 Å) and 1 Au at 3.25 Å", "Ge": "3 Au (2 at 2.66 and 1 at 2.67 Å), 1 Ge at 2.74 Å, 3 Ca (2 at 3.08 and 1 at 3.27 Å) and 3 Eu (1 at 3.21 and 2 at 3.37 Å)"}, "lowest_mixture_of_other_formulas": [{"formula": "CaAuGe", "space_group": "Pnma", "share_of_atoms": 0.5, "formation_energy_eV_per_atom": -0.788, "structure_is_from": "the Materials Project"}, {"formula": "EuAuGe", "space_group": "Imm2", "share_of_atoms": 0.5, "formation_energy_eV_per_atom": -0.81, "structure_is_from": "the Materials Project"}], "energy_above_that_mixture_meV_per_atom": 7}, "notes_on_the_results": {"notes": ["The formation energy is relative to fcc Ca, distorted bcc Eu (antiferromagnetic in r²SCAN), fcc Au and diamond Ge."]}, "run_times": {"relaxation_and_ground_state": ["The learned potential PET-OMat, first guess at the structure, which DFT may not use (6 atoms): 6 s on 4 vCPUs (AMD EPYC).", "Our DFT code, r²SCAN single point, 3 runs (spin-polarised): from 13 s (6 atoms, 75 k-points) to 47 s (12 atoms, 128 k-points, light settings) on 4 vCPUs, summing to 88 s.", "Our DFT code, r²SCAN single point, 8 runs (spin-polarised): from 16 s (12 atoms, 128 k-points, light settings) to 2.9 min (12 atoms, 512 k-points) on 16 vCPUs (Intel Xeon), summing to 9.1 min.", "Our DFT code, r²SCAN relaxation, 3 runs (spin-polarised): from 32 s (6 atoms, 288 k-points, 5 steps) to 5.0 min (24 atoms, 256 k-points, 4 steps) on 16 vCPUs (Intel Xeon), summing to 7.2 min.", "Our DFT code, r²SCAN single point with band energies (6 atoms, 1,024 k-points, bands at 317 k-points, spin-polarised): 73 s on 16 vCPUs (Intel Xeon).", "Our DFT code, r²SCAN single point with density of states (6 atoms, 192 k-points, 1,536-point k-mesh for the density of states, spin-polarised): 24 s on 16 vCPUs (Intel Xeon).", "Our DFT code, r²SCAN+SOC single point with density of states (6 atoms, 192 k-points, 1,536-point k-mesh for the density of states): 83 s on 16 vCPUs (Intel Xeon).", "Together these used 5.2 vCPU-hours."]}}